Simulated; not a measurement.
{"step": "Ir(CH2CHCH2)(CO)3* → Ir(CH2CHCH2)(CO)2* + CO*", "covered_by": "CH2CHCH2*, 5 in the cell, or 3.1 a nm²", "face": "Ir(111)", "about": "Part of a network of reactions for the thermal atomic layer deposition of Ir on itself. The slab was cut from the crystal at rev-vdW-DF2's lattice (a = 3.859 Å), and is 11.1 Å thick, with its lowest 67% of atoms held. In rev-vdW-DF2's tests of this slab with Cl, CO and an adatom, a finer k-mesh than the energies' moved an energy of adsorption by up to 0.02 eV (1.0%), a wider cell (where the site was the same) by 0.05 eV (2.3%), and more held layers by 0.06 eV (2.9%), where the percentages are of those energies' mean size.", "method": "Plane-wave PAW DFT in our DFT code. rev-vdW-DF2 made the structures and vibrations, from starts that learned potentials proposed, and r²SCAN+rVV10, optB88-vdW and RPBE are single points on those structures. optB88-vdW is close kin to rev-vdW-DF2, so their agreement shows little. RPBE has no dispersion, so it binds large fragments too weakly, to the slab and to each other. A star marks what is adsorbed. Energies are electronic, with no zero-point energy unless they say so. PET-MAD ran with D3 dispersion. The slab is Ir150, with its lowest 100 atoms held, in a cell of 1.61 nm² by 30 Å, with a dipole correction. Its k-mesh is 2×2 shifted for structures and 3×3 shifted for energies, which are extrapolated from a Gaussian smearing of 0.2 eV. Each energy had a search for lower electronic states. rev-vdW-DF2's also tested for a magnet, and the other methods have spin only where it found one. In a bond or a structure the slab's atoms are marked (s) and the layer's (l), and z is from the slab's highest atom under the layer alone. Atoms count as bonded within 1.22 times the sum of their covalent radii plus 0.1 Å, and hollows of different stacking aren't told apart. Wavenumbers are with the slab held still, so by the reduced mass the stretch of a bond to one of its atoms is too low, by up to about half where that atom is much the lighter. The layer is held still too, so the stretch of a heavy atom's bond to one of its light atoms can be several times too low. The layer's copies are spectators, and whatever the equation names is added to them. Every structure has that same count, which stay whole on the slab but are arranged anew, and its energy is taken against the layer alone, as its own search arranged it, which needn't be the lowest way. What is added can squeeze the spectators into the rest of a small cell, which can cost more than on a wide face at this coverage. Only a metal atom that is added, bare or in a complex, may bond to spectators, and not if one of its ligands is their like. Any other bond to one counts as another species, and so as another step. Whether such a layer would form, or last at a process's temperature, isn't tested here. Each reactant and product is at its lowest found, in a cell of its own with the whole layer. But Ir(CH2CHCH2)(CO)3* was sought by landing the free molecule, so a lower form may lie behind a barrier. A path may pass through such a form, and the values still count from the given one.", "the_layer_alone_in_rev-vdW-DF2": {"copies_by_their_bonds": {"C to 1 Ir (×3)": 5}}, "search": "The learned potential PET-MAD began 18 scans and 40 guesses with the bonds half made, tried tops in 96 further arrangements of the spectators, and refined the lowest. DFT tried 2 of its lowest paths, and a lower one may exist. Moves between sites, of the spectators too, are taken to be faster than the step.", "known_errors": ["Against 15 barriers of small molecules on Ru, Rh, Ir and NiAl, derived from measurements (three are those of functionals that match molecular beams, one of them RPBE), the mean absolute error was 0.41 eV (46% of the mean size) in rev-vdW-DF2, 0.50 (55%) in r²SCAN+rVV10, 0.35 (39%) in optB88-vdW and 0.16 (18%) in RPBE. On average rev-vdW-DF2 put the 7 from the gas 0.56 eV (77%) too low, the 5 splittings on the surface 0.29 eV (31%) too low and the 3 recombinations 0.28 eV (22%) too high. In rev-vdW-DF2, 29 differences between them of over 0.2 eV (0.87 on average) were 58% off, and 86% had the right sign. So rev-vdW-DF2 missed our pass mark (0.2 eV and 25%, with differences under 50% off and 85% right in sign). RPBE met it. Trends between faces are barely tested. No measured case had a halogen, a precursor or a large ligand, or was on Mo or a silicide.", "In all 26 whole reactions that were checked against tabulated enthalpies (of metal halides, carbonyls and RuO₄), all four methods put the way from the gaseous precursor to the film too far uphill, by a mean 1.6 to 1.9 eV a molecule (47% to 57% of the mean size). Their spread doesn't show this error, and how it's shared among the steps is unknown.", "That check is of clean faces. Among spectators only two values were checked, water's binding among O on Ru and CO's barrier to burning among O on Rh (with 0.44 of a layer, against the measured 0.5), and the mean absolute error was 0.18 eV (20% of the mean size) in rev-vdW-DF2, 0.33 (37%) in r²SCAN+rVV10, 0.18 (21%) in optB88-vdW and 0.27 (30%) in RPBE. These are too few for a pass.", "A lower arrangement may exist. A fragment that is no step's reactant has seldom had such a start.", "Of 161 random states and tops on covered faces, a search twice as long from another seed found one lower by over 0.1 eV for 29 (18%), by 1.12 eV at most, and only a higher one for 25. It found one for 1 of the 2 that had none.", "In 14 random cases with no spin in the narrower cells, VASP's r²SCAN+rVV10 gave the saddles' heights over their two ends within 0.008 eV of this program's on average (1.0% of their mean size), and 0.04 eV at worst."], "outcome": "The top is a saddle that was converged on DFT's forces, with a negative curvature along its mode. DFT relaxations from its two sides gave the structures before and after it. Those could stop at 0.05 eV/Å, so either may be a shelf and no true minimum. The Ir–O distance is already 2.61 Å in the minimum before this saddle, as such a bond is stretched in the reactant too.", "top_above_the_reactants_eV": {"covered": {"rev-vdW-DF2": 0.14, "r²SCAN+rVV10": 0.14, "optB88-vdW": 0.15, "RPBE": 0.33, "range": "0.19 eV, 100% of their mean size (0.01 eV without RPBE)"}, "clean": {"rev-vdW-DF2": 0.07, "r²SCAN+rVV10": 0.09, "optB88-vdW": 0.05, "RPBE": 0.0}}, "top_above_the_free_molecule_eV": {"covered": {"rev-vdW-DF2": -2.93, "r²SCAN+rVV10": -3.6, "optB88-vdW": -2.68, "RPBE": 0.66, "range": "4.26 eV, 173% of their mean size (0.92 eV without RPBE)", "signs": "differ, but only by RPBE's"}, "clean": {"rev-vdW-DF2": -3.84, "r²SCAN+rVV10": -4.48, "optB88-vdW": -3.73, "RPBE": -1.8}}, "rise_of_the_top_from_the_clean_face_eV": {"rev-vdW-DF2": 0.91, "r²SCAN+rVV10": 0.88, "optB88-vdW": 1.05, "RPBE": 2.45, "range": "1.57 eV, 119% of their mean size (0.17 eV without RPBE)", "signs": "agree"}, "entrance": "PET-MAD pressed the molecule through the layer onto the slab and lifted it off in several ways, and DFT relaxed only the highest point of the lowest one or two, with the height of its centre held and springs that keep its bonds from stretching far, which can raise it. A point whose layer then moved by over 0.8 Å is passed over, so the easiest way in may be lower. It lay 4.4 Å from the slab, and at -0.09 eV against the free molecule in rev-vdW-DF2. So no clear barrier over the gas was seen, but the potential may hide one further in. The layer moved by up to 0.5 Å in that relaxation, so a point further in may lie higher.", "rates": {"about": "By transition-state theory, at kT/h over the highest in free energy of the top and the two sides, with no tunnelling, diffusion or count of equivalent paths. Where two fragments meet, a constant is per site, and is to be multiplied by both coverages. The adsorbate's atoms vibrate harmonically on a rigid slab, with imaginary modes and those under 50 cm⁻¹ raised to that, which understates the entropy of what is loosely bound. They leave out the layer's own vibrations and the entropy of its arrangements. The products apart have no energy here, so no rise to them is counted.", "°C": [200, 300, 400], "forward": {"rev-vdW-DF2_zero_point_change_to_the_top_eV": -0.05, "rev-vdW-DF2_prefactor_over_the_top_at_300_°C_per_s": "6.7e+12", "log10_rate_constant_per_s": {"rev-vdW-DF2": [11.9, 12.1, 12.2], "r²SCAN+rVV10": [11.8, 12.0, 12.2], "optB88-vdW": [11.7, 12.0, 12.1], "RPBE": [9.8, 10.4, 10.7], "range": [2.1, 1.7, 1.5], "range_without_RPBE": [0.2, 0.1, 0.1]}}, "from_the_gas": {"about": "Of an ideal gas that is trapped at every collision, and then either leaves or takes this step, on 15 sites a nm². It assumes a free way to where the path begins, which may be a ready hole in the layer, so the real chance may be orders of magnitude lower.", "collisions_per_site_and_s_at_10_Pa": [4500.0, 4100.0, 3800.0], "log10_chance_per_collision_if_the_way_in_is_free": {"rev-vdW-DF2": [0.0, 0.0, 0.0], "r²SCAN+rVV10": [0.0, 0.0, 0.0], "optB88-vdW": [0.0, 0.0, 0.0], "RPBE": [-15.4, -14.1, -13.2], "range": [15.4, 14.1, 13.2], "range_without_RPBE": [0.0, 0.0, 0.0]}}}, "in_rev-vdW-DF2": {"apart": {"Ir(CH2CHCH2)(CO)3*": "Ir to 3 Ir; C to 1 Ir (×2); C to 3 Ir"}, "along_the_path": {"before": {"eV_against_the_top_on_the_structures_mesh": -0.01, "parting_Ir1–O11_Å": 2.61, "bonded": "Ir to 3 Ir; C to 1 Ir (×3); C to 3 Ir"}, "top": {"eV_against_the_top_on_the_structures_mesh": 0.0, "parting_Ir1–O11_Å": 2.72, "bonded": "Ir to 3 Ir; C to 1 Ir (×3); C to 3 Ir"}, "after": {"eV_against_the_top_on_the_structures_mesh": -0.12, "parting_Ir1–O11_Å": 3.12, "bonded": "Ir to 3 Ir; C to 1 Ir (×3); C to 2 Ir"}}, "at_the_top": {"bonds_to_the_slab_Å": {"Ir1–Ir(s)": [2.69, 2.76, 2.77], "C5–Ir(s)": [2.26], "C7–Ir(s)": [2.12], "C10–Ir(s)": [2.0, 2.07, 2.32], "C14–Ir(s)": [2.02]}, "own_bonds_Å": {"Ir1–C2": 2.08, "C2–C5": 1.49, "C5–C7": 1.5, "C10–O11": 1.22, "Ir1–C12": 1.85, "C12–O13": 1.16, "Ir1–C14": 1.95, "C14–O15": 1.2}, "bader_charge_e": -0.72, "bader_charges_e": {"Ir1": 0.53, "C2": -0.1, "C5": -0.07, "C7": -0.1, "C10": 0.61, "O11": -1.1, "C12": 0.93, "O13": -1.11, "C14": 0.77, "O15": -1.13}, "work_function_eV": {"the_layer_alone": 4.1, "with_it": 4.67}, "wavenumbers_cm-1": "57i 57 67 81 91 110 126 144 205 220 244 250 270 324 397 403 434 456 468 493 508 521 533 580 615 681 723 908 946 990 1030 1065 1097 1170 1286 1386 1401 1561 1693 1963 2915 2938 2959 2999 3031", "to_the_nearest_spectators_Å": ["H8–H(l) 1.74", "H6–H(l) 1.97", "O15–H(l) 2.15"], "structure_Å": "Ir1 0.00 0.00 2.15; C2 0.09 -1.81 3.17; H3 1.09 -1.88 3.63; H4 -0.69 -1.83 3.95; C5 -0.13 -2.78 2.06; H6 -1.16 -3.15 2.07; C7 0.86 -3.89 1.91; H8 1.80 -3.68 2.45; H9 0.45 -4.85 2.26; C10 2.75 0.10 1.23; O11 2.70 -0.03 2.44; C12 0.29 0.96 3.71; O13 0.50 1.57 4.68; C14 -1.85 0.54 1.89; O15 -2.76 0.76 2.65; Ir(s) -0.08 -1.77 0.04; Ir(s) -1.49 0.67 -0.09; Ir(s) 1.28 0.64 -0.12; Ir(s) 1.27 -4.07 -0.16; Ir(s) 2.64 -1.73 -0.20; Ir(s) 4.03 0.65 -0.20; H(l) 3.46 -3.20 2.35; H(l) -2.85 -4.16 2.23; H(l) -4.28 2.26 2.33"}}, "notes": ["On the clean face, the Ir–O distance is already 2.39 Å in the minimum before the saddle, which is past what counts as a bond. ", "The two faces' tops are bound in unlike ways, so their difference includes a change of path.", "In RPBE the reactant lies above the free molecule at this structure, so barriers and rates from that state mean little there."], "doubts": ["Some of these results are doubtful; see the notes after them."], "notes_on_the_results": {"doubts": ["Ir(CH2CHCH2)(CO)3* has a ligand that touches its Ir only by another atom than the usual C, which is 2.77 Å away.", "Ir(CH2CHCH2)(CO)3* is 0.34 eV higher in rev-vdW-DF2 in the lowest pose found with no bond past the usual limit.", "Ir(CH2CHCH2)(CO)3* on the clean face has a ligand that touches its Ir only by another atom than the usual C, which is 2.81 Å away.", "Ir(CH2CHCH2)(CO)3* on the clean face is 0.35 eV higher in rev-vdW-DF2 in the lowest pose found with no bond past the usual limit.", "In rev-vdW-DF2 2 of 6 starts of Ir(CH2CHCH2)(CO)3* on the clean face didn't stay as they were. The lowest of those became Ir(CH2CHCH2)(CO)2* + CO*, 0.31 eV below the given state, which may be short-lived.", "On PET-MAD 58 of 112 starts of Ir(CH2CHCH2)(CO)3* on the clean face broke up, so it may split as it lands. Its state is only the lowest that stayed whole."]}, "run_times": ["a search for a fragment's layers with the learned potential PET-MAD (246 atoms): 9,008 s on 16 vCPUs (AMD EPYC).", "anneals by molecular dynamics, and relaxations with a learned potential, and not DFT (190 atoms): 120 s on one shared H100.", "relaxations with a learned potential, and not DFT (190 atoms): 2 s on one shared H100.", "rev-vdW-DF2 relaxation of a slab in our DFT code, 4 runs (190 atoms): 418 to 828 s each on 16 vCPUs (Intel Xeon).", "a run of our DFT code that needed more memory (190 atoms): 588 s on 16 vCPUs (Intel Xeon).", "rev-vdW-DF2 single point on a slab in our DFT code, with a search for lower electronic states, 2 runs (190 to 205 atoms): 1,153 to 2,259 s each on 32 vCPUs (AMD EPYC, Intel Xeon).", "a search for a fragment's poses with the learned potential PET-MAD (165 atoms): 4,742 s on 16 vCPUs (AMD EPYC).", "a search for a step's saddles with the learned potential PET-MAD, 2 runs (165 to 205 atoms): 3,386 to 4,536 s each on 16 vCPUs (AMD EPYC).", "a search for a fragment's poses among spectators with the learned potential PET-MAD (205 atoms): 3,122 s on 16 vCPUs (Intel Xeon).", "rev-vdW-DF2 search for a saddle and its ends in our DFT code, with the learned potential PET-MAD choosing the steps, 3 runs (205 atoms): 708 to 1,984 s each on 16 vCPUs (AMD EPYC).", "r²SCAN+rVV10 single point on a slab in our DFT code, with a search for lower electronic states (190 atoms): 710 s on 16 vCPUs (AMD EPYC).", "optB88-vdW single point on a slab in our DFT code, with a search for lower electronic states (190 atoms): 582 s on 16 vCPUs (Intel Xeon).", "RPBE single point on a slab in our DFT code, with a search for lower electronic states (190 atoms): 220 s on 16 vCPUs (AMD EPYC).", "rev-vdW-DF2 single point on a slab in our DFT code, with a search for lower electronic states (190 atoms): 373 s on 16 vCPUs (Intel Xeon).", "r²SCAN+rVV10 single point on a slab in our DFT code, with a search for lower electronic states (205 atoms): 452 s on 32 vCPUs (AMD EPYC).", "optB88-vdW single point on a slab in our DFT code, with a search for lower electronic states (205 atoms): 225 s on 32 vCPUs (Intel Xeon).", "RPBE single point on a slab in our DFT code, with a search for lower electronic states (205 atoms): 189 s on 32 vCPUs (AMD EPYC).", "rev-vdW-DF2 force constants of an adsorbate by finite differences in our DFT code, 3 runs (205 atoms): 1,614 to 1,778 s each on 16 vCPUs (AMD EPYC)."]}